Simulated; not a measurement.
{"formula": "Zr5Al4", "space_group": "P6_3/mcm", "property": "vacancy", "of": {"defect": "Zr vacancy", "site": ["Zr", "4d", "1/3", "2/3", 0], "ends_as": "Al on Zr's site, 4.9 Å from a vacancy of Al", "charge": 0}, "method": {"name": "r²SCAN supercell, relaxed in a fixed cell", "program": "dft", "known_error": "In 25 pure metals the vacancy's energy was 0.3 eV from the measured one on average and up to 1.1 eV off; no alloy or metallic compound was checked, and of magnetic compounds only two oxides, whose O vacancies were 0.3 and 0.9 eV too high."}, "notes": ["It is in a supercell of 54 atoms that repeats every 10.2 Å.", "In the compound the chemical potential of Zr is at most its element's, and wherever it is lower, the vacancy costs less by as much.", "An element's sites are numbered in the order in which the structure lists them."], "values": {"formation_energy_with_its_atom_put_in_its_element_eV": 1.67, "the_same_with_no_atom_moved_eV": 3.08, "element_as": "ω-Zr (space group P6/mmm, lower in r²SCAN than its usual form)", "change_of_net_moment_muB": 0.0}, "structure": {"cell": {"a": 8.441, "c": 5.794}, "sites": [["Zr", "4d", "1/3", "2/3", 0], ["Zr", "6g", 0.2902, 0, 0.25], ["Al", "2b", 0, 0, 0], ["Al", "6g", 0.63, 0, 0.25]], "relaxed_in": "r²SCAN", "starting_structure": "a calculated one from the Materials Project"}, "ground_state": {"method": "r²SCAN", "program": "dft", "energy_above_hull_meV_per_atom": 64, "magnetic_order": "none"}, "notes_on_the_results": {"notes": ["Of the sites that DFT relaxed, the cheapest is Zr1.", "Relaxing moves the nearest atoms: 8 Zr by between 0.14 Å inwards and 0.03 Å outwards; 6 Al by between 0.06 Å inwards and 0.22 Å outwards. One Al atom moves into the empty site and leaves its own, so the defect is an antisite, 4.9 Å from a vacancy of Al. The distances that shorten by 0.4 Å or more, to under 3.6 Å, are 2 Al–Zr from 5.67 to 2.90 Å, 2 Al–Zr from 7.66 to 3.28 Å, 2 Al–Zr from 6.16 to 3.35 Å, 2 Al–Al from 3.44 to 2.91 Å, 2 Al–Al from 5.51 to 3.04 Å, 2 Al–Al from 3.63 to 3.07 Å and 2 more, which may include new bonds.", "One Zr lies 7.0 Å away, about as far as the supercell reaches, yet its bond to one Zr, which is 4.9 Å from the defect, goes from 3.34 to 3.51 Å. So the distortion may be that of the defect and its copies together, and a lone one's may differ. Those distances are from the nearer of the moved atom's old and new sites. A learned potential (PET-OMat) gave DFT its first guesses, and found no other low minimum by pushing the atoms around this vacancy. The potential also relaxed nearby atoms of other elements into the empty site. Only its lowest result was a further starting structure for DFT, with one Al moved in from 4.9 Å away, though the nearest Al lies at 3.0 Å. That led to the lowest form. A form with the site still empty could persist behind a barrier, which wasn't calculated. Such a starting structure might lower another site too. Such a search can miss a still lower form. Also relaxed: Zr2, 0.40 eV higher (its largest move is Al's 0.64 Å and its shortest new contact is Al–Al at 2.87 Å); Zr1 from its first guess, 1.17 eV higher (its largest move is Zr's 0.13 Å). Part of that comparison is only on the relaxation's coarser k-points."]}, "run_times": {"this_property": ["The learned potential PET-OMat, relaxations of a supercell with a vacancy (53 atoms, 2 defect positions): 41 s on 16 vCPUs (AMD EPYC).", "r²SCAN relaxation in a fixed cell, 4 runs (53 atoms, 3×3×3 k-mesh): from 38 s (7 steps) to 78 s (spin-polarised, 4 steps) on 16 vCPUs (AMD EPYC), summing to 4.4 min.", "r²SCAN single point, 12 runs: from 14 s (18 atoms, 384 k-points) to 2.9 min (53 atoms, 3×3×3 k-mesh, spin-polarised) on 16 vCPUs (AMD EPYC), summing to 18 min.", "r²SCAN single point (18 atoms, 81 k-points): 14 s on 4 vCPUs (AMD EPYC).", "r²SCAN relaxation in a fixed cell, 2 runs (3×3×3 k-mesh): 52 s (53 atoms, 8 steps) and 85 s (54 atoms, 7 steps) on 16 vCPUs.", "r²SCAN single point, 3 runs (53 atoms, 3×3×3 k-mesh): from 1.9 min to 37 min (spin-polarised) on 4 vCPUs (Intel Xeon), summing to 62 min.", "r²SCAN single point, 2 runs (53 atoms, 128 k-points): 2.5 min and 15 min (spin-polarised) on 16 vCPUs (Intel Xeon).", "Together these used 16 vCPU-hours.", "Its runs, timed or not, include those on the perfect crystal, but not any shared ones behind its element's energy.", "Besides those, the learned potential PET-OMat, relaxations with an atom of another element moved into the empty site: 7 min on 16 vCPUs (AMD EPYC), for 64 vacancies at once."]}}